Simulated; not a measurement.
{"formula": "MnPd4Zn", "space_group": "C2/m", "property": "magnetic ground state among collinear orders", "method": {"name": "r²SCAN", "program": "dft", "known_error": "On metals of V to Ni other than oxides and halides in our tests, it told rightly whether a magnet has a net moment or is an antiferromagnet in 82 of 96, made strong magnets' net moments 14% too large on average, and gave moments to 13 of 22 that have no magnetic order. Its competing phases and elements may have used any of our builds. Put on one zero, their energies agreed within 0.13 meV per atom in nine of ten, but about one magnetic run in fifty ended in another state."}, "notes": ["The moments are spins alone, and a site's is that within a sphere whose radius is about 0.4 of its atom's shortest bond.", "Plain r²SCAN's moments in the antiferromagnetic metals that we tested were about right where the measured ones are large, but 1 to 2 μB too high where those are about 2 μB or less. Plain r²SCAN also gives moments, small or large, to many metals that have no magnetic order."], "caution": "Some of these results are doubtful; see the notes after them.", "structure": {"cell": {"a": 10.835, "b": 2.888, "c": 5.792, "beta": 105.47}, "sites": [["Mn", "2a", 0, 0, 0], ["Pd", "4i", 0.3413, 0, 0.1743], ["Pd", "4i", 0.3445, 0, 0.6681], ["Zn", "2c", 0, 0, 0.5]], "relaxed_in": "r²SCAN", "starting_structure": "a calculated one from the Alexandria database"}, "values": {"magnetic_order": "antiferromagnetic", "kind_of_order_is_decided_in_this_method": true, "net_moment_μB_per_formula_unit": 0.0, "site_moments_μB": {"Mn": [4.08, -4.08]}, "list_of_orders": [{"order": "the ground state's order (spins opposed in all of the Mn–Mn pairs at 2.92 Å, half at 5.57 Å and all at 5.78 Å)", "energy_meV_per_magnetic_atom": -56}, {"order": "spins opposed in all of the Mn–Mn pairs at 2.92 Å, half at 5.57 Å and none at 5.78 Å", "energy_meV_per_magnetic_atom": -52}, {"order": "spins opposed in half of the Mn–Mn pairs at 2.92 Å, 3/4 at 5.57 Å and none at 5.78 Å", "energy_meV_per_magnetic_atom": -37}, {"order": "spins opposed in none of the Mn–Mn pairs at 2.92 Å, all at 5.57 Å and all at 5.78 Å", "energy_meV_per_magnetic_atom": -13.6}, {"order": "parallel spins", "energy_meV_per_magnetic_atom": 0}]}, "ground_state": {"method": "r²SCAN", "program": "dft", "energy_above_hull_meV_per_atom": 29}, "notes_on_the_results": {"notes": ["By their coarse meshes of k-points, the list's energies can be several meV off.", "Spins are opposed in all of the Mn–Mn pairs at 2.89 Å. The spins form alternating (1 1 −1) layers, 2.6 Å apart.", "This is the lowest state found from seven collinear starts. The list's distances and energies, per Mn, are from rougher runs with fewer k-points, on the structure relaxed from parallel spins. With the two compared states relaxed and with the full k-points, this state lies 58 meV per Mn below parallel spins. The list leaves out further states, from −1.1 up."]}}